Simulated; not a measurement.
{"formula": "K2TeS3", "space_group": "P2_1/c", "property": "spin–orbit splittings at the band edges", "method": {"name": "r²SCAN with spin–orbit coupling", "program": "dft", "known_error": "In our tests on 11 semiconductors with no atom heavier than tellurium, r²SCAN's split-off energies were typically 5% under the measured ones (in Carrier and Wei, arXiv:cond-mat/0403409), while its gaps are usually too narrow, and its spin splittings have had only one test against measurement (Sakano et al., arXiv:1205.3005)."}, "notes": ["The bands, and so the gap, were made self-consistent with spin–orbit coupling, with no atom moved.", "The crystal has an inversion, which with time reversal keeps every level twofold, so no band's spins are split.", "Coordinates of k are in the reciprocal axes of the conventional cell.", "The remaining notes are on the crystal's structure and ground state.", "The gap in r²SCAN+rVV10 is typically 20 to 30% too narrow, by our tests."], "values": {"r²SCAN_gap_without_the_coupling_eV": 2.62, "r²SCAN_gap_with_the_coupling_eV": 2.57, "valence_top_at": "near k = (0.17, 0, −0.5)", "conduction_bottom_at": "zone-boundary point k = (0.5, 0, 0)", "valence_spin_splitting_meV": 0, "valence_spin_splitting_coefficient_α_eV_Å": 0, "conduction_spin_splitting_meV": 0, "conduction_spin_splitting_coefficient_α_eV_Å": 0}, "structure": {"cell": {"a": 6.31, "b": 8.932, "c": 14.576, "beta": 115.59}, "sites": [["K", "4e", 0.0088, 0.1064, 0.2468], ["K", "4e", 0.3367, 0.6306, 0.584], ["Te", "4e", 0.285, 0.1741, 0.5795], ["S", "4e", 0.0762, 0.6351, 0.913], ["S", "4e", 0.1849, 0.1646, 0.9379], ["S", "4e", 0.4793, 0.1612, 0.2184]], "relaxed_in": "r²SCAN+rVV10", "starting_structure": "a measured one from the Crystallography Open Database"}, "ground_state": {"method": "r²SCAN+rVV10", "program": "dft", "energy_above_hull_meV_per_atom": 0, "magnetic_order": "none"}, "notes_on_the_results": {"notes": ["Without the coupling, neither edge is a threefold level that lies clear of the other bands, so no split-off energy is given."]}, "run_times": {"this_property": ["r²SCAN single point (24 atoms, 12 k-points): 22 s on 4 vCPUs (AMD EPYC).", "r²SCAN single point (24 atoms, 48 k-points): 14 s on 16 vCPUs (AMD EPYC).", "r²SCAN single point with band energies, 5 runs (24 atoms, 12 k-points): from 9 s (bands at 10 k-points) to 18 s (bands at 43 k-points) on 16 vCPUs (AMD EPYC), summing to 62 s.", "r²SCAN+SOC single point with band energies (24 atoms, 12 k-points, with a search for the band edges over many further k-points): 28 s on 16 vCPUs (AMD EPYC).", "Together these used 29 vCPU-minutes."]}}